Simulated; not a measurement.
{"formula": "K3Ho(PO4)2", "space_group": "P2_1/m", "property": "band gap under pressure", "method": {"name": "r²SCAN, from cells of slightly less and more volume with the shape and atoms relaxed, at 0 K", "program": "our DFT code", "known_error": "In our tests of r²SCAN on nine mostly stiff crystals without moments, the gap's dE/d ln V was on average 1.0 eV from the measured one and its dE/dP 7 meV per GPa, though a soft crystal's error per GPa can be many times that; none of those tests used our PAW files with 4f in the core."}, "notes": ["The remaining notes are on the crystal's structure and ground state.", "Ho is calculated as trivalent, with its 4f electrons held in the core, so their moment and levels are left out. Its PAW file is pslibrary's, regenerated with an added f projector that was set by agreement with VASP.", "The gap in r²SCAN is usually too narrow, but the 4f levels that are left out, above all Pr's and Tb's, can really lie inside a wide gap, and make the real one narrower still."], "caution": "Some of these results are doubtful; see the notes after them.", "structure": {"cell": {"a": 7.363, "b": 5.608, "c": 9.327, "beta": 90.79}, "sites": [["K", "2e", 0.0041, 0.25, 0.1909], ["K", "2e", 0.2975, 0.25, 0.9192], ["K", "2e", 0.8652, 0.25, 0.5884], ["Ho", "2e", 0.5066, 0.25, 0.2888], ["P", "2e", 0.316, 0.25, 0.5729], ["P", "2e", 0.728, 0.25, 0.9096], ["O", "2e", 0.2171, 0.25, 0.4253], ["O", "2e", 0.5193, 0.25, 0.5391], ["O", "2e", 0.6697, 0.25, 0.0682], ["O", "2e", 0.9344, 0.25, 0.8971], ["O", "4f", 0.2646, 0.0257, 0.66], ["O", "4f", 0.3505, 0.5256, 0.166]], "relaxed_in": "r²SCAN", "starting_structure": "a calculated one from the Materials Project"}, "values": {"gap_slope_with_pressure_meV_per_GPa": null, "gap_slope_with_log_volume_eV": null, "least_direct_gap_slope_with_log_volume_eV": null, "hydrostatic_bulk_modulus_GPa": 60.0}, "ground_state": {"method": "r²SCAN", "program": "our DFT code", "energy_above_hull_meV_per_atom": 0, "band_gap_eV": 6.0, "magnetic_order_without_4f_moments": "none"}, "notes_on_the_results": {"notes": ["With 2% less and more volume (steps of 0.02 in ln V), and the shape and atoms relaxed, the pressure changes by +1.28 and −1.12 GPa, which is a bulk modulus of 60.0 GPa. Each 1% of volume changes a by 0.49%, b by 0.32% and c by 0.20%, and the angles too.", "The r²SCAN gap changes by +91 meV when squeezed and by −105 meV when stretched. Those make no single slope. The squeezed side alone gives a dE/d ln V of −4.57 eV and the stretched side −5.24, and neither counts as a result.", "The least direct gap changes by +93 meV when squeezed and by −107 meV when stretched. Those make no single slope. The squeezed side alone gives a dE/d ln V of −4.65 eV and the stretched side −5.33, and neither counts as a result."]}, "run_times": {"this_property": ["Our DFT code, r²SCAN relaxation in a fixed cell, 9 runs (28 atoms, 100 k-points): from 26 s (4 steps) to 47 s (6 steps) on 16 vCPUs (AMD EPYC), summing to 5.1 min.", "Our DFT code, r²SCAN single point with band energies, 3 runs (28 atoms, 24 k-points, bands at 33 k-points): 11 to 13 s each on 16 vCPUs (AMD EPYC), summing to 36 s.", "Together these used 91 vCPU-minutes."]}}